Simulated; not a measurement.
{"formula": "LaCuAl3", "space_group": "I4mm", "property": "shifts of the vibrations at Γ with pressure", "method": {"name": "harmonic modes at Γ, from force constants by perturbation theory in r²SCAN, in cells with 2% less and more volume, with the shape and atoms relaxed", "program": "The DFT code, with our own scripts for the modes and their slopes", "known_error": "In our only test on a metal, Sb, the slope was nearly twice the measured one, while in 14 insulators without moments, half of 62 measured slopes, all under 10 cm⁻¹ per GPa, were met within 0.4."}, "notes": ["A Grüneisen parameter is −d ln ν/d ln V, and a slope is that times the frequency over the bulk modulus, both at zero pressure and 0 K.", "In our tests, two codes' Grüneisen parameters differed by up to 0.15 for lines above 170 cm⁻¹, and mostly by up to 0.4 for those from 90 to 150, and none under 90 was compared. For a line near 90 cm⁻¹ that pressure softens fast, they were −5.9 and −4.4.", "In our tests on 20 non-magnetic metals in r²SCAN, 1.5 times the k-points along each axis changed the highest line's Grüneisen parameter by 3% or less in 18, and by 10 and 14% in the other two.", "The k-points can move a metal's low modes far: in our tests a denser mesh raised one by half in one metal, and made a large imaginary one real in another."], "caution": "Some of these results are doubtful; see the notes after them.", "values": {"highest_mode_slope_cm-1_per_GPa": 6.0, "highest_mode_gruneisen_parameter": 1.57, "least_gruneisen_parameter_of_modes_from_50_cm-1": 1.41, "modes": [{"frequency_cm-1": 110, "symmetry": "E", "allowed_in": "Raman and infrared", "gruneisen_parameter": 1.6, "slope_cm-1_per_GPa": 2.1, "kinetic_energy_and_motion": "Cu 54%, La 27%, Al 18%"}, {"frequency_cm-1": 111, "symmetry": "A1", "allowed_in": "Raman and infrared", "gruneisen_parameter": 2.1, "slope_cm-1_per_GPa": 2.8, "kinetic_energy_and_motion": "La 48%, Cu 36%, Al 16%"}, {"frequency_cm-1": 188, "symmetry": "E", "allowed_in": "Raman and infrared", "gruneisen_parameter": 1.41, "slope_cm-1_per_GPa": 3.1, "kinetic_energy_and_motion": "Al 76%, La 23%"}, {"frequency_cm-1": 253, "symmetry": "B1", "allowed_in": "Raman", "gruneisen_parameter": 1.46, "slope_cm-1_per_GPa": 4.3, "kinetic_energy_and_motion": "Al 100%"}, {"frequency_cm-1": 253, "symmetry": "A1", "allowed_in": "Raman and infrared", "gruneisen_parameter": 1.66, "slope_cm-1_per_GPa": 4.9, "kinetic_energy_and_motion": "Al 59%, Cu 39%"}, {"frequency_cm-1": 274, "symmetry": "E", "allowed_in": "Raman and infrared", "gruneisen_parameter": 1.65, "slope_cm-1_per_GPa": 5.3, "kinetic_energy_and_motion": "Al 82%, Cu 18%"}, {"frequency_cm-1": 298, "symmetry": "E", "allowed_in": "Raman and infrared", "gruneisen_parameter": 1.74, "slope_cm-1_per_GPa": 6.0, "kinetic_energy_and_motion": "Al 95%"}, {"frequency_cm-1": 328, "symmetry": "A1", "allowed_in": "Raman and infrared", "gruneisen_parameter": 1.57, "slope_cm-1_per_GPa": 6.0, "kinetic_energy_and_motion": "Al 96%"}], "bulk_modulus_GPa": 86, "percent_change_of_axes_for_1_percent_of_volume": {"a": 0.34, "c": 0.32}}, "structure": {"cell": {"a": 4.286, "c": 10.669}, "sites": [["La", "2a", 0, 0, 0], ["Cu", "2a", 0, 0, 0.3655], ["Al", "2a", 0, 0, 0.5937], ["Al", "4b", 0, 0.5, 0.25]], "relaxed_in": "r²SCAN", "starting_structure": "a calculated one from the Materials Project"}, "ground_state": {"method": "r²SCAN", "program": "dft", "energy_above_hull_meV_per_atom": 0, "magnetic_order": "none"}, "notes_on_the_results": {"notes": ["If it's really a metal, free electrons largely hide the infrared lines.", "A separate calculation of its harmonic spectrum, by frozen waves, found no imaginary mode at its own wavevectors."]}, "run_times": {"this_property": ["r²SCAN relaxation in a fixed cell, 5 runs (5 atoms, 864 k-points): from 14 s (1 step) to 32 s (4 steps) on 4 vCPUs (AMD EPYC), summing to 1.8 min.", "r²SCAN DFPT Γ-point phonons with their ground state, 3 runs (5 atoms, 864 k-points): 2.5 to 3.1 min each on 16 vCPUs (AMD EPYC), summing to 8.3 min.", "Together these used 2.3 vCPU-hours."]}}